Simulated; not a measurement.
{"formula": "AgBiMgTe3", "space_group": "P2_1/m", "property": "Bader charges", "method": {"name": "r²SCAN+rVV10, with Bader's analysis of the density", "program": "our DFT code", "known_error": "In our tests on over 100 crystals, our DFT code's and VASP's mean charges of an element differed by 0.01 e in the median, and by about 0.3 e at most, in perchlorates, where our DFT code's match a calculation with all the electrons."}, "notes": ["Sites are numbered by element in the order of the structure's list, and are given only where an element's atoms differ by 0.05 e or more.", "A Bader charge is not an oxidation state: in a salt it's usually smaller, and in an alloy it also counts how the atoms share the space.", "Our own script averages the atoms' charges, and gives any maximum of the density on a bond between two like atoms of a non-metal or metalloid to those atoms.", "Electrons between the atoms, as in an electride, count as an atom's unless the density has a maximum there.", "The values leave out spin–orbit coupling.", "The remaining notes are on the crystal's structure and ground state.", "r²SCAN+rVV10 puts Cu's and Ag's filled d levels too high, so such a compound's gap is typically 0.6 to 1.1 eV too narrow, and can close."], "structure": {"cell": {"a": 8.613, "b": 4.519, "c": 9.347, "beta": 104.34}, "sites": [["Ag", "2e", 0.0916, 0.25, 0.024], ["Bi", "2e", 0.2035, 0.25, 0.6868], ["Mg", "2e", 0.7003, 0.25, 0.6813], ["Te", "2e", 0.0848, 0.25, 0.3577], ["Te", "2e", 0.5744, 0.25, 0.3681], ["Te", "2e", 0.726, 0.25, 0.9828]], "relaxed_in": "r²SCAN+rVV10", "starting_structure": "a calculated one from the Alexandria database"}, "values": {"mean_charges_e": {"Ag": 0.08, "Bi": 0.82, "Mg": 1.61, "Te": -0.84}, "charges_of_unlike_sites_e": {"Te1": -0.87, "Te2": -0.92, "Te3": -0.72}, "mean_basin_volumes_Å3": {"Ag": 20.5, "Bi": 27.6, "Mg": 7.2, "Te": 40.3}}, "ground_state": {"method": "r²SCAN+rVV10", "program": "our DFT code", "energy_above_hull_meV_per_atom": 96, "magnetic_order": "none"}, "notes_on_the_results": {"notes": ["The remaining notes are on the crystal's structure and ground state.", "Spin–orbit coupling takes the ground state's density of states at the Fermi level from 0.01 to 0.06 per eV per atom."]}, "run_times": {"this_property": ["Our DFT code, r²SCAN+rVV10 single point with Bader charges (12 atoms, 252 k-points): 19 s on 16 vCPUs (AMD EPYC)."]}}